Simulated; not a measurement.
{"formula": "Pr2MoTe4O14", "space_group": "P-1", "property": "electric field gradients and quadrupole couplings", "method": {"name": "r²SCAN", "program": "our DFT code", "known_error": "In our tests on 74 crystals, 83 quadrupole couplings of various elements lay typically 10% from the measured ones, and within 25% four times in five, though small ones can be far off."}, "notes": ["The gradients are for atoms at rest. Vzz is the tensor's principal value of largest size. A coupling is the size of eQVzz/h, for the isotope's tabulated quadrupole moment Q (Stone, IAEA, INDC(NDS)-0833, 2021). A site's number counts its element's sites in the structure's order.", "Spin–orbit coupling is left out, which can move the gradients at and beside Te. In our tests it moved some heavy elements' by next to nothing, and Bi's in Bi₂Se₃ by over half.", "Any hyperfine field from the 4f moments of Pr is left out.", "The remaining notes are on the crystal's structure and ground state.", "Pr is calculated as trivalent, with its 4f electrons held in the core, so their moment and levels are left out. Its PAW file is pslibrary's, regenerated with an added f projector that was set by agreement with VASP.", "Pr's filled 4f level can really lie above the anions' bands, and narrow the gap greatly.", "The gap in r²SCAN is usually too narrow, unless a real 4f level lies inside it.", "The ground state's values with spin–orbit coupling are our DFT code's without it, plus the changes that VASP finds in r²SCAN, since our DFT code can't add it with our PAW files that hold 4f electrons in the core."], "caution": "Some of these results are doubtful; see the notes after them.", "structure": {"cell": {"a": 7.02, "b": 10.038, "c": 10.219, "alpha": 89.82, "beta": 72.62, "gamma": 86.7}, "sites": [["Pr", "2i", 0.1481, 0.1941, 0.4141], ["Pr", "2i", 0.2835, 0.9613, 0.7125], ["Mo", "2i", 0.0244, 0.4641, 0.7324], ["Te", "2i", 0.1406, 0.2277, 0.04], ["Te", "2i", 0.2391, 0.8923, 0.2189], ["Te", "2i", 0.4222, 0.6673, 0.8733], ["Te", "2i", 0.4392, 0.7073, 0.4549], ["O", "2i", -0.0017, 0.9141, 0.3634], ["O", "2i", 0.0832, 0.1077, 0.1888], ["O", "2i", 0.1061, 0.3839, 0.5691], ["O", "2i", 0.1046, 0.6441, 0.1428], ["O", "2i", 0.1323, 0.3887, 0.2671], ["O", "2i", 0.1957, 0.107, 0.8977], ["O", "2i", 0.2035, 0.789, 0.5681], ["O", "2i", 0.2089, 0.7957, 0.9048], ["O", "2i", 0.2393, 0.5093, 0.7732], ["O", "2i", 0.3648, 0.7347, 0.2898], ["O", "2i", 0.3745, 0.0066, 0.2987], ["O", "2i", 0.4062, 0.1469, 0.5468], ["O", "2i", 0.4284, 0.217, 0.0442], ["O", "2i", 0.483, 0.2722, 0.3076]], "relaxed_in": "r²SCAN", "starting_structure": "a measured one from the Crystallography Open Database"}, "values": {"sites": {"Pr1": {"Vzz_1e21_V_per_m2": null}, "Pr2": {"Vzz_1e21_V_per_m2": null}, "Mo": {"Vzz_1e21_V_per_m2": 2.74, "asymmetry": 0.52, "isotope": "95Mo", "quadrupole_coupling_size_MHz": 1.46, "highest_NQR_line_MHz": 0.418}, "Te1": {"Vzz_1e21_V_per_m2": -51.9, "asymmetry": 0.57}, "Te2": {"Vzz_1e21_V_per_m2": -52.8, "asymmetry": 0.54}, "Te3": {"Vzz_1e21_V_per_m2": -51.3, "asymmetry": 0.26}, "Te4": {"Vzz_1e21_V_per_m2": -50.8, "asymmetry": 0.38}, "O1": {"Vzz_1e21_V_per_m2": 11.1, "asymmetry": 0.09, "Vzz_axis": "towards a neighbouring Te", "isotope": "17O", "quadrupole_coupling_size_MHz": 6.85, "highest_NQR_line_MHz": 2.05}, "O2": {"Vzz_1e21_V_per_m2": 11.1, "asymmetry": 0.25, "Vzz_axis": "towards a neighbouring Te", "isotope": "17O", "quadrupole_coupling_size_MHz": 6.85, "highest_NQR_line_MHz": 2.03}, "O3": {"Vzz_1e21_V_per_m2": 2.1, "asymmetry": 0.57, "Vzz_axis": "towards a neighbouring Mo", "isotope": "17O", "quadrupole_coupling_size_MHz": 1.3, "highest_NQR_line_MHz": 0.369}, "O4": {"Vzz_1e21_V_per_m2": -1.37, "asymmetry": 0.84, "Vzz_axis": "at 78° to its shortest bond (to Mo)", "isotope": "17O", "quadrupole_coupling_size_MHz": 0.849, "highest_NQR_line_MHz": 0.23}, "O5": {"Vzz_1e21_V_per_m2": 2.14, "asymmetry": 0.25, "Vzz_axis": "towards a neighbouring Mo", "isotope": "17O", "quadrupole_coupling_size_MHz": 1.33, "highest_NQR_line_MHz": 0.393}, "O6": {"Vzz_1e21_V_per_m2": 11.0, "asymmetry": 0.1, "Vzz_axis": "towards a neighbouring Te", "isotope": "17O", "quadrupole_coupling_size_MHz": 6.79, "highest_NQR_line_MHz": 2.03}, "O7": {"Vzz_1e21_V_per_m2": 10.6, "asymmetry": 0.25, "Vzz_axis": "towards a neighbouring Te", "isotope": "17O", "quadrupole_coupling_size_MHz": 6.57, "highest_NQR_line_MHz": 1.95}, "O8": {"Vzz_1e21_V_per_m2": 11.8, "asymmetry": 0.41, "Vzz_axis": "towards a neighbouring Te", "isotope": "17O", "quadrupole_coupling_size_MHz": 7.28, "highest_NQR_line_MHz": 2.12}, "O9": {"Vzz_1e21_V_per_m2": 2.9, "asymmetry": 0.73, "Vzz_axis": "at 22° to its shortest bond (to Mo)", "isotope": "17O", "quadrupole_coupling_size_MHz": 1.8, "highest_NQR_line_MHz": 0.496}, "O10": {"Vzz_1e21_V_per_m2": 12.7, "asymmetry": 0.23, "Vzz_axis": "at 22° to its shortest bond (to Te)", "isotope": "17O", "quadrupole_coupling_size_MHz": 7.89, "highest_NQR_line_MHz": 2.34}, "O11": {"Vzz_1e21_V_per_m2": 10.6, "asymmetry": 0.34, "Vzz_axis": "towards a neighbouring Te", "isotope": "17O", "quadrupole_coupling_size_MHz": 6.54, "highest_NQR_line_MHz": 1.92}, "O12": {"Vzz_1e21_V_per_m2": 11.6, "asymmetry": 0.15, "Vzz_axis": "towards a neighbouring Te", "isotope": "17O", "quadrupole_coupling_size_MHz": 7.15, "highest_NQR_line_MHz": 2.14}, "O13": {"Vzz_1e21_V_per_m2": 11.4, "asymmetry": 0.55, "Vzz_axis": "at 21° to its shortest bond (to Te)", "isotope": "17O", "quadrupole_coupling_size_MHz": 7.05, "highest_NQR_line_MHz": 2.01}, "O14": {"Vzz_1e21_V_per_m2": 11.3, "asymmetry": 0.12, "Vzz_axis": "towards a neighbouring Te", "isotope": "17O", "quadrupole_coupling_size_MHz": 6.97, "highest_NQR_line_MHz": 2.09}}}, "ground_state": {"method": "r²SCAN", "program": "our DFT code", "energy_above_hull_meV_per_atom": 0, "magnetic_order_without_4f_moments": "none"}, "notes_on_the_results": {"notes": ["In 10²¹ V/m², Vzz comes out as −8.75 (asymmetry 0.69) at Pr1 and −10.2 (asymmetry 0.17) at Pr2. That isn't given as a value, since the 4f electrons are frozen as a round shell, which leaves out their own gradient.", "By Löwdin's projections, O10's p orbital along the axis of Vzz holds 1.43 electrons, and the two across it 1.81 each on average; O12's p orbital along the axis of Vzz holds 1.46 electrons, and the two across it 1.78 each on average; O8's p orbital along the axis of Vzz holds 1.46 electrons, and the two across it 1.78 each on average. These counts move charge from anions to cations, so they compare only between sites with like neighbours, and to about 0.03 electron. In our tests such counts followed large changes of a gradient, but not always those of about 10%.", "Where the asymmetry is near 1, Vzz's sign and axis say little."]}, "run_times": {"this_property": ["Our DFT code, r²SCAN single point with electric field gradients (42 atoms, 60 k-points): 43 s on 16 vCPUs (AMD EPYC).", "Our DFT code, r²SCAN single point (42 atoms, 60 k-points): 64 s on 16 vCPUs (AMD EPYC).", "Together these used 29 vCPU-minutes."]}}